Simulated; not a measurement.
{"formula": "Y5Ir3", "space_group": "P4/ncc", "property": "Raman spectrum", "method": {"name": "harmonic modes at Γ, from force constants by perturbation theory in r²SCAN", "program": "The DFT code, with our own scripts for the modes and their symmetries", "known_error": "In our tests on 8 metals, half of 23 measured Raman lines were met within 2.1%, but three were 13 to 15% off."}, "notes": ["The lines' areas aren't calculated.", "The k-points can move a metal's low modes far: in our tests a denser mesh raised one by half in one metal, and made a large imaginary one real in another.", "The values leave out spin–orbit coupling."], "caution": "Some of these results are doubtful; see the notes after them.", "structure": {"origin_choice": 2, "cell": {"a": 10.877, "c": 6.393}, "sites": [["Y", "4b", 0.75, 0.25, 0], ["Y", "16g", 0.0421, 0.1613, 0.1141], ["Ir", "4c", 0.25, 0.25, 0.3665], ["Ir", "8f", 0.0968, 0.9032, 0.25]], "relaxed_in": "r²SCAN", "starting_structure": "a calculated one from the Materials Project"}, "values": {"lines_allowed_by_symmetry": 29, "strongest_line_cm-1": null, "strongest_line_percent_of_area": null, "strongest_line_efficiency_1e-9_per_cm_per_sr": null, "total_efficiency_1e-9_per_cm_per_sr": null, "lines": [{"frequency_cm-1": 43, "symmetry": "Eg", "kinetic_energy_and_motion": "Ir 77%, Y 23%"}, {"frequency_cm-1": 50, "symmetry": "B1g", "kinetic_energy_and_motion": "Ir 78%, Y 22%"}, {"frequency_cm-1": 51, "symmetry": "A1g", "kinetic_energy_and_motion": "Ir 73%, Y 27%"}, {"frequency_cm-1": 58, "symmetry": "Eg", "kinetic_energy_and_motion": "Ir 71%, Y 29%"}, {"frequency_cm-1": 71, "symmetry": "B1g", "kinetic_energy_and_motion": "Ir 73%, Y 27%"}, {"frequency_cm-1": 80, "symmetry": "Eg", "kinetic_energy_and_motion": "Ir 55%, Y 45%"}, {"frequency_cm-1": 90, "symmetry": "B2g", "kinetic_energy_and_motion": "Ir 96%"}, {"frequency_cm-1": 91, "symmetry": "Eg", "kinetic_energy_and_motion": "Ir 52%, Y 48%"}, {"frequency_cm-1": 91, "symmetry": "Eg", "kinetic_energy_and_motion": "Ir 56%, Y 44%"}, {"frequency_cm-1": 97, "symmetry": "A1g", "kinetic_energy_and_motion": "Y 57%, Ir 43%"}, {"frequency_cm-1": 101, "symmetry": "B1g", "kinetic_energy_and_motion": "Y 99%"}, {"frequency_cm-1": 107, "symmetry": "Eg", "kinetic_energy_and_motion": "Y 72%, Ir 28%"}, {"frequency_cm-1": 109, "symmetry": "Eg", "kinetic_energy_and_motion": "Ir 62%, Y 38%"}, {"frequency_cm-1": 111, "symmetry": "A1g", "kinetic_energy_and_motion": "Ir 59%, Y 41%"}, {"frequency_cm-1": 116, "symmetry": "Eg", "kinetic_energy_and_motion": "Ir 54%, Y 46%"}, {"frequency_cm-1": 117, "symmetry": "A1g", "kinetic_energy_and_motion": "Y 75%, Ir 25%"}, {"frequency_cm-1": 123, "symmetry": "B1g", "kinetic_energy_and_motion": "Y 70%, Ir 30%"}, {"frequency_cm-1": 132, "symmetry": "Eg", "kinetic_energy_and_motion": "Y 80%, Ir 20%"}, {"frequency_cm-1": 135, "symmetry": "B2g", "kinetic_energy_and_motion": "Y 99%"}, {"frequency_cm-1": 140, "symmetry": "B1g", "kinetic_energy_and_motion": "Y 98%"}, {"frequency_cm-1": 141, "symmetry": "B2g", "kinetic_energy_and_motion": "Y 100%"}, {"frequency_cm-1": 144, "symmetry": "Eg", "kinetic_energy_and_motion": "Y 97%"}, {"frequency_cm-1": 147, "symmetry": "B1g", "kinetic_energy_and_motion": "Y 84%, Ir 16%"}, {"frequency_cm-1": 149, "symmetry": "Eg", "kinetic_energy_and_motion": "Y 89%"}, {"frequency_cm-1": 158, "symmetry": "B2g", "kinetic_energy_and_motion": "Y 99%"}, {"frequency_cm-1": 172, "symmetry": "Eg", "kinetic_energy_and_motion": "Y 96%"}, {"frequency_cm-1": 188, "symmetry": "Eg", "kinetic_energy_and_motion": "Y 94%"}, {"frequency_cm-1": 202, "symmetry": "A1g", "kinetic_energy_and_motion": "Y 100%"}, {"frequency_cm-1": 229, "symmetry": "B2g", "kinetic_energy_and_motion": "Y 98%"}], "optical_modes_by_where_symmetry_allows_them": {"Raman": "5A1g + 6B1g + 5B2g + 13Eg", "infrared": "6A2u + 12Eu", "neither Raman nor infrared": "6A1u + 6A2g + 5B1u + 4B2u"}}, "ground_state": {"method": "r²SCAN", "program": "dft", "energy_above_hull_meV_per_atom": 0, "magnetic_order": "none"}, "notes_on_the_results": {"notes": ["In r²SCAN the crystal has no gap, so any laser would be in resonance.", "A separate calculation of its harmonic spectrum, by frozen waves, found no imaginary mode at its own wavevectors.", "The remaining notes are on the crystal's structure and ground state.", "Learned potentials relaxed some other structures of this formula and put them higher, and DFT didn't calculate them, so one may still be lower."]}, "run_times": {"this_property": ["r²SCAN DFPT Γ-point phonons with their ground state (32 atoms, 128 k-points): 2.8 h on 16 vCPUs (Intel Xeon)."]}}